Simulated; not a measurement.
{"formula": "Y3CTe2", "space_group": "C2/c", "property": "optical response and colour of a metal", "method": {"name": "r²SCAN+rVV10", "program": "dft", "known_error": "In our tests on 21 metals, its reflectance near 633 nm missed the measured one by 4 percentage points in the median, but by 19 to 28 in copper, TiN and AuAl₂, and in an earlier test by 38 in VN."}, "notes": ["The spectrum is that of independent particles, without local fields or spin–orbit coupling. The free electrons' damping isn't calculated, but taken as 0.1 eV. The transitions between bands are smeared by 0.1 eV, and their lifetimes, which would smooth peaks and dips, are left out.", "A reflectance is a flat surface's at normal incidence, and the colour is that of its mirror reflection in daylight. They and ε are means over polarisations. The film is free-standing and has that mean ε, and the sunlight is AM1.5G. The sphere is far smaller than the wavelength, and a value for a range is a mean over photon energy.", "The lowest plasmon is taken as the first energy at which ε₁ rises through zero with an ε₂ under 2, or under 5 if that zero is sharp. The strongest peak of energy loss can lie far higher."], "values": {"unscreened_plasma_energy_of_free_electrons_eV": 2.92, "least_unscreened_plasma_energy_over_polarisations_eV": 2.06, "polarisation_of_plasmon_and_onset": "in the direction in which the crystal conducts best", "lowest_plasmon_eV": 1.11, "interband_onset_eV": null, "width_of_clear_window_above_plasmon_eV": 0.27, "reflectance_percent": {"450 nm": 35, "550 nm": 34, "633 nm": 30, "650 nm": 29}, "permittivity_at_633_nm": {"ε1": 11, "ε2": 3.4}, "interband_ε2": {"0.5 eV": 8.7, "0.75 eV": 3.1, "1 eV": 0.7, "1.25 eV": 0.8, "1.5 eV": 1.2, "2 eV": 3.6, "3 eV": 8.5, "5 eV": 8.9}, "colour_CIELAB": {"L*": 64, "a*": -3, "b*": -2, "C*": 4}, "sunlight_absorbed_by_an_opaque_piece_percent": 66, "daylight_through_a_10_nm_film_percent": 48, "width_of_hyperbolic_range_eV": 0.25, "absorption_of_a_small_sphere_in_water_um2_per_um3": {"400 to 700 nm": 8.4, "700 to 1350 nm": 8.3}, "mean_interband_ε2_from_800_to_2500_nm": 2.6}, "structure": {"cell": {"a": 13.564, "b": 5.919, "c": 7.743, "beta": 106.55}, "sites": [["Y", "4e", 0, 0.0459, 0.25], ["Y", "8f", 0.1241, 0.4998, 0.5622], ["C", "4e", 0, 0.4654, 0.25], ["Te", "8f", 0.1794, 0.0002, 0.0897]], "relaxed_in": "r²SCAN+rVV10", "starting_structure": "a calculated one from the Alexandria database"}, "ground_state": {"method": "r²SCAN+rVV10", "program": "dft", "energy_above_hull_meV_per_atom": 64, "magnetic_order": "none"}, "notes_on_the_results": {"notes": ["The free electrons' plasma energy is 2.92 eV (3.3 along b, 3.2 at 3° from c and 2.1 nearly perpendicular to the bc plane). The plasmon is given for light polarised in the direction in which the crystal conducts best. With the transitions between bands, the lowest plasmon lies at 1.11 eV, where that polarisation's ε₁ rises through zero and ε₂, with the free electrons' part, is 1.7.", "Up to 8 eV, the mean ε₂ of the transitions between bands has local peaks of 9.8 at 3.8 eV and 10 at 5.7 eV. For light polarised in the direction in which the crystal conducts best, the ε₂ of the transitions between bands is already over 1 at 0.3 eV, the lowest energy that is looked at, so no onset is given. But it falls under 1 higher up. Counting only energies below 5 eV, it stays there longest from 0.95 eV, and that stretch ends at 1.37 eV. It stays under 1 from the plasmon up to 1.37 eV, which is a clear window of 0.27 eV.", "At 633 nm, depending on the polarisation, the reflectance runs from 26 to 34%, a contrast of 8 points.", "Between 0.5 and 5 eV, a small sphere of it in water absorbs with its most prominent peak at 1.04 eV, where its cross-section for each volume is 38 μm² per μm³ and ε is −3.5 + 1.3i for the polarisation that absorbs most. The sphere's plasmon needs ε₁ near −3.5 and a small ε₂.", "From 0.87 eV to 1.12 eV the crystal is hyperbolic: ε₁ is negative for one polarisation and positive for another, and in both larger in size than ε₂. The loss matters least at 0.97 eV, where ε is −5.9 + 1.6i at 4° from c and 4.4 + 1.2i nearly perpendicular to the bc plane. Its lower end is set by the positive ε₁, and just beyond it ε is 1.6 + 1.7i nearly perpendicular to the bc plane. Its upper end is set by the negative ε₁, and just beyond it ε is −1.0 + 1.1i at 4° from c."]}, "run_times": {"this_property": ["r²SCAN+rVV10 single point with independent-particle optics (12 atoms, 240 k-points, 60-point k-mesh for the optics, 184 bands, k·p interpolation between the k-points): 48 s on 16 vCPUs (AMD EPYC)."]}}